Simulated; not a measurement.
{"formula": "ScHfRuCu", "space_group": "P4mm", "property": "orbital make-up of the electronic states", "method": {"name": "r²SCAN, with Löwdin's projections of the states", "program": "our DFT code", "known_error": "In our tests on 61 crystals, our DFT code and VASP agreed within 0.05 eV on a centre and 1 point on a share nine times in ten, but another choice of orbitals often changes a share by 10 to 60% of itself, and typically moves a centre by 0.1 eV, or by 0.3 for an early metal's d and 0.7 for a metal's p."}, "notes": ["Our DFT code projects the states on free atoms' orbitals, made orthogonal by Löwdin's method, and our own script averages over energy, so counts and shares are approximate.", "A shell's centre is the mean energy of the middle 80% of its filled states, over all its element's atoms, and its marks are the means around their 10% and 90% points. Its count includes its share of the bonds, so a formally empty shell has one too.", "Energies are from the Fermi level, and states are counted down to −12 eV, or −17 for Sc 3d and Hf 5d. A shell may have gaps between its marks, so its centre is a mean and needn't be a level. Weight in a distant band can pull a mark far out, and the centre too.", "Densities of states are of both spins, and are converged to about 5%, except beside narrow peaks and in dips. Those at the Fermi level are averaged over about 0.1 eV, so beside a steep edge they take in its tail.", "The rest of the states lies in shells that aren't named, such as most elements' outer s, or in no orbital, as between the atoms. Most metals' empty p shells aren't projected on, so their neighbours' counts and shares take in part of that weight.", "The d shell of Sc is wide enough to take in part of the neighbours' states, so its weight in the filled states and at the Fermi level can be too high.", "These states are calculated without spin–orbit coupling, which would split Hf 5d."], "values": {"filled_shells": {"Sc 3d": {"electrons_per_atom": 1.8, "centre_eV": -2.08, "lower_mark_eV": -4.1, "upper_mark_eV": -0.3}, "Hf 5d": {"electrons_per_atom": 3.0, "centre_eV": -2.74, "lower_mark_eV": -4.5, "upper_mark_eV": -0.5}, "Ru 4d": {"electrons_per_atom": 7.4, "centre_eV": -2.55, "lower_mark_eV": -4.0, "upper_mark_eV": -1.4}, "Cu 3d": {"electrons_per_atom": 9.6, "centre_eV": -3.44, "lower_mark_eV": -4.1, "upper_mark_eV": -2.6}}, "states_at_the_fermi_level_per_eV_per_atom": 0.55, "mean_states_per_eV_per_atom_in_ranges_from_the_fermi_level": {"−1.5 to 0 eV": 0.54, "−0.3 to 0 eV": 0.59, "0 to 0.3 eV": 0.58, "0 to 1.5 eV": 0.66}, "shares_at_the_fermi_level_percent": {"Hf 5d": 30, "Sc 3d": 24, "Ru 4d": 11, "Cu 3d": 7, "the rest": 28}, "states_at_the_fermi_level_per_eV_per_atom_of_its_element": {"Sc 3d": 0.53, "Hf 5d": 0.66, "Ru 4d": 0.25, "Cu 3d": 0.15}}, "structure": {"cell": {"a": 3.231, "c": 6.458}, "sites": [["Sc", "1a", 0, 0, 0], ["Hf", "1a", 0, 0, 0.4912], ["Ru", "1b", 0.5, 0.5, 0.2575], ["Cu", "1b", 0.5, 0.5, 0.7423]], "relaxed_in": "r²SCAN", "starting_structure": "a calculated one from the Alexandria database"}, "ground_state": {"method": "r²SCAN", "program": "our DFT code", "energy_above_hull_meV_per_atom": 74, "magnetic_order": "none"}, "notes_on_the_results": {"notes": ["Within 1.5 eV of the Fermi level the density of states, per eV and atom and averaged over about 0.1 eV, is highest (0.91) at the upper end of that range. Within 1.5 eV of the Fermi level it is lowest (0.26) at −1.05 eV."]}, "run_times": {"this_property": ["Our DFT code, r²SCAN single point with density of states (4 atoms, 726 k-points, 4,000-point k-mesh for the density of states): 43 s on 4 vCPUs (AMD EPYC)."]}}